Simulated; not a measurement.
{"formula": "TiCoRuSi", "space_group": "F-43m", "property": "magnetic ground state among collinear orders", "method": {"name": "r²SCAN", "program": "dft", "known_error": "On metals of V to Ni other than oxides and halides in our tests, it told rightly whether a magnet has a net moment or is an antiferromagnet in 82 of 96, made strong magnets' net moments 14% too large on average, and gave moments to 13 of 22 that have no magnetic order. Its competing phases and elements may have used any of our builds. Put on one zero, their energies agreed within 0.13 meV per atom in nine of ten, but about one magnetic run in fifty ended in another state."}, "notes": ["The moments are spins alone, and a site's is that within a sphere whose radius is about 0.4 of its atom's shortest bond.", "r²SCAN puts the magnetic metals Cr, Fe and Co too low in energy beside many of their compounds, so one that has been made can seem unstable, most of all where that element is among its competing phases.", "Plain r²SCAN's moments in the antiferromagnetic metals that we tested were about right where the measured ones are large, but 1 to 2 μB too high where those are about 2 μB or less. Plain r²SCAN also gives moments, small or large, to many metals that have no magnetic order."], "caution": "Some of these results are doubtful; see the notes after them.", "structure": {"cell": {"a": 5.862}, "sites": [["Ti", "4a", 0, 0, 0], ["Co", "4c", 0.25, 0.25, 0.25], ["Ru", "4d", 0.75, 0.75, 0.75], ["Si", "4b", 0.5, 0.5, 0.5]], "relaxed_in": "r²SCAN", "starting_structure": "a calculated one from the Open Quantum Materials Database"}, "values": {"magnetic_order": "antiferromagnetic", "kind_of_order_is_decided_in_this_method": true, "net_moment_μB_per_formula_unit": 0.0, "site_moments_μB": {"Co": [1.26, -1.26], "Ru": [0.1, -0.1]}, "list_of_orders": [{"order": "the ground state's order (spins opposed in 2/3 of the Co–Co pairs at 4.14 Å and none at 5.86 Å)", "energy_meV_per_magnetic_atom": -25}, {"order": "parallel spins", "energy_meV_per_magnetic_atom": 0}, {"order": "spins opposed in 2/3 of the Co–Co pairs at 4.14 Å and 1/3 at 5.86 Å", "energy_meV_per_magnetic_atom": 25}, {"order": "spins opposed in half of the Co–Co pairs at 4.14 Å and all at 5.86 Å", "energy_meV_per_magnetic_atom": 210}]}, "ground_state": {"method": "r²SCAN", "program": "dft", "energy_above_hull_meV_per_atom": 90}, "notes_on_the_results": {"notes": ["By their coarse meshes of k-points, the list's energies can be several meV off.", "Spins are opposed in 2/3 of the Co–Co pairs at 4.14 Å and in none at 5.86 Å. The spins form alternating (100) layers, 2.9 Å apart.", "This is the lowest state found from five collinear starts. The list's distances and energies, per Co, are from rougher runs with fewer k-points, on the structure relaxed from parallel spins. With the full k-points, and relaxed only where that promised a gain, this state lies 24 meV per Co below parallel spins. Relaxing this order promised next to no gain, so its structure is the one to which the parallel start relaxed. The list leaves out the state without moments, which lies at +309."]}}